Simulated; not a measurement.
{"material": "amorphous SiO₂/largely crystalline HfO₂ with an oxide layer of 75% In and 25% Ho", "family": "dipole layers between amorphous silica and largely crystalline hafnia", "design": {"dopant": "Ho", "codopant": "In", "share": 75}, "added_cations_1e14_per_cm2": {"Ho": 1.81, "In": 5.44}, "method": "Learned potentials made this structure. NEP89 quenched the two films, and PET-MAD relaxed them, and then, with every mass set to 25 u, melted the middle of the stack at 5000 K, held it at 3200 K for 4.5 ps, cooled it to 1400 K in 9 ps and then to 100 K, and relaxed it. r²SCAN in our DFT code at 500 eV (PAW, Γ point, dipole correction) then relaxed it for up to 12 steps, towards 0.12 eV/Å. Atoms tagged 0 stayed where the potentials put them, and those tagged 2 moved as one body. The undoped stacks' and crystalline oxides' values were calculated beforehand in our DFT code, with the same PAW files. A threshold shift is the vacuum step of a blank, which is the same stack with a layer of HfO₂, less this stack's. The learned potential is poor for open 4f shells, so it melted Y in place of Ho, and only the DFT relaxation tells the two apart. There Ho is trivalent, with its 4f electrons held in the core, so their levels are left out of the gap.", "check_against_measurements": "This method missed its check: for six elements, differences between mean shifts were 0.32 V off, where 0.25 was allowed and predicting no change gives 0.44. That supports a large change's direction, and not its size. The other quantities are unchecked. No measured shift was compared for Ho. No measured shift was compared for In.", "limits": "There is no silicon channel, gate metal or fixed charge, and the layer was put at the interface by hand. The potentials have no explicit long-range electrostatics. PET-MAD's energies favour large dipoles more than r²SCAN's do, so it probably exaggerates differences between layers. The slab's free faces can set its gap. The melt's height is fixed by an assumed volume for each oxide, which the added thickness mostly repeats.", "note": "This is one small glass. Its step scatters from glass to glass by 0.6 to 1.2 V, depending on the layer, so only the mean of many is a prediction. A state's shares are as our DFT code divides it among the atoms, and another division would give other shares.", "caution": "Some of these results are doubtful; see the notes after them.", "zero_of_the_shifts": "The blank only adds HfO₂ to HfO₂, which should shift nothing, yet its vacuum step lies 0.26 ± 0.05 V from that of the stack with no layer, for an unknown cause. So the zero of these shifts is unsure by about that much, and those from the blank were mostly more negative than the measured ones. This layer's mean shift is negative from the blank and positive from the stack with no layer, so the calculation doesn't show which way it moves a threshold.", "threshold_shift_of_all_cells_V": {"mean": -0.193, "standard_error": 0.067, "cells": 126, "mean_from_the_stack_with_no_layer": 0.059}, "r2SCAN": {"vacuum_step_hafnia_less_silica_eV": -1.182, "slab_gap_eV": 2.254, "highest_filled_state_shares": {"Si": 0.01, "O": 0.94, "Hf": 0.0, "Ho": 0.03, "In": 0.02}, "lowest_empty_state_shares": {"Si": 0.05, "O": 0.55, "Hf": 0.01, "Ho": 0.01, "In": 0.38}, "threshold_shift_V": -0.423, "largest_force_left_eV_per_angstrom": 0.062, "dopants": {"Ho": {"effective_coordination_number": 4.5, "oxygen_bond_angstrom": 2.251, "share_of_its_oxygens_on_Si": 0.44, "share_of_its_oxygens_on_Hf": 0.44}, "In": {"effective_coordination_number": 4.22, "oxygen_bond_angstrom": 2.101, "share_of_its_oxygens_on_Si": 0.5, "share_of_its_oxygens_on_Hf": 0.41}}, "Si_O_Si_bridges": 41, "oxygens_on_one_Si": 14, "O_O_bonds": 0}, "structure_from_the_learned_potentials": {"cell_angstrom": [10.5, 10.5, 29.0], "elements": "Si Si O O Si O O Si O Si Si Si O O O O Si Si O O O O Si O O O O O Si O Si O O O O O Si O Si O Si O O O O O O O O O Si O Si Si Si Si O Si O O O O O Si Si O O O O O O Si O Hf O Hf O O O O O O O O O Hf O Hf Hf O O O O O O Hf Hf O Hf Hf O O O O O O Hf Hf O Hf Hf Hf O O Hf O Hf O O Hf O Hf O O Hf Hf O Hf O O O O O O Hf O O O O Hf O Hf O O O Ho O O O In O O O In O Ho In O In In O In O O", "tags": "01100001000110100010110101011010010101101011100000010111000111101101010122212111112121121221121211112112222111212221222222221211222111221122111111111111111111111111", "positions_angstrom": [[4.136, 7.156, 6.24], [7.669, 0.498, 11.437], [8.174, 4.66, 10.887], [8.192, 3.64, 8.559], [0.783, 10.255, 5.892], [3.46, 0.611, 8.925], [5.888, 6.121, 8.459], [4.028, 6.415, 11.508], [10.328, 5.417, 7.837], [1.398, 2.364, 6.386], [1.23, 7.497, 5.812], [4.825, 5.215, 16.336], [8.553, 9.756, 10.799], [1.045, 3.868, 5.962], [2.592, 2.844, 9.949], [9.166, 0.664, 8.758], [3.33, 0.616, 7.317], [4.938, 7.411, 8.856], [5.103, 6.509, 12.739], [4.761, 0.127, 6.778], [0.817, 7.401, 16.615], [8.84, 5.853, 13.836], [5.347, 4.935, 7.437], [3.346, 0.765, 11.47], [4.253, 4.158, 8.346], [7.645, 0.197, 13.039], [7.31, 9.97, 6.994], [1.27, 6.474, 9.836], [9.055, 8.184, 10.829], [4.71, 5.647, 6.121], [8.529, 3.334, 10.131], [0.608, 2.029, 7.767], [0.932, 1.259, 5.257], [1.043, 0.7, 10.023], [3.703, 7.352, 7.799], [3.937, 4.957, 10.857], [5.804, 9.42, 7.062], [5.037, 2.627, 10.671], [10.325, 5.352, 13.639], [8.168, 1.87, 6.612], [10.458, 1.566, 9.167], [9.794, 10.191, 6.489], [7.877, 1.974, 10.854], [6.004, 0.203, 11.172], [2.56, 6.902, 12.054], [0.265, 6.257, 5.368], [1.03, 7.616, 7.441], [5.348, 8.243, 5.994], [2.071, 10.156, 6.911], [5.714, 8.797, 8.566], [7.937, 3.423, 6.985], [10.089, 2.846, 10.066], [8.584, 0.428, 7.236], [2.566, 1.215, 10.12], [3.998, 3.657, 9.899], [1.028, 6.68, 11.433], [6.418, 3.913, 6.808], [10.377, 4.962, 6.275], [2.784, 7.264, 5.384], [4.523, 7.482, 10.4], [10.476, 7.931, 11.637], [7.738, 7.52, 11.645], [6.706, 3.677, 13.504], [0.256, 6.779, 8.606], [4.88, 1.34, 11.702], [2.073, 1.915, 15.111], [2.973, 2.084, 6.688], [9.457, 7.577, 9.328], [0.846, 8.879, 5.041], [0.378, 5.359, 12.077], [8.918, 4.305, 6.03], [0.869, 7.887, 15.092], [3.574, 0.344, 23.895], [10.194, 7.342, 22.431], [6.06, 2.093, 22.131], [8.357, 5.68, 19.78], [6.058, 5.592, 22.138], [4.948, 9.091, 13.907], [7.21, 2.146, 17.977], [7.462, 3.807, 19.921], [1.882, 8.799, 18.858], [4.654, 2.091, 18.315], [0.809, 9.09, 22.139], [0.95, 3.906, 16.774], [0.806, 5.593, 22.144], [5.926, 0.465, 18.047], [9.763, 5.567, 18.403], [2.281, 2.093, 23.523], [6.007, 3.718, 18.436], [8.823, 3.841, 23.9], [8.783, 2.098, 21.935], [7.429, 0.317, 19.666], [9.965, 0.402, 20.265], [3.536, 2.1, 21.939], [4.945, 1.483, 13.311], [10.194, 3.842, 22.428], [3.344, 2.04, 19.833], [7.371, 7.591, 19.702], [0.473, 7.299, 18.5], [8.563, 2.108, 19.672], [6.059, 9.091, 22.136], [4.261, 5.101, 17.882], [9.946, 3.752, 20.32], [3.535, 9.09, 21.942], [3.572, 3.842, 23.897], [8.781, 5.591, 21.943], [2.28, 5.591, 23.528], [3.626, 9.182, 19.829], [5.358, 0.747, 16.074], [8.54, 9.175, 19.871], [2.28, 9.091, 23.526], [0.86, 0.192, 18.775], [8.823, 0.345, 23.89], [8.821, 7.342, 23.901], [7.529, 9.091, 23.524], [9.89, 7.386, 20.322], [10.197, 0.343, 22.422], [6.381, 3.841, 23.949], [3.531, 5.591, 21.941], [7.531, 2.093, 23.52], [3.571, 7.341, 23.896], [4.947, 0.343, 22.425], [6.384, 0.344, 23.949], [1.131, 3.841, 23.955], [0.766, 3.922, 18.784], [7.529, 5.591, 23.526], [2.36, 8.593, 14.8], [0.165, 2.083, 16.145], [1.134, 0.343, 23.949], [1.131, 7.344, 23.959], [6.381, 7.343, 23.952], [4.851, 9.148, 18.198], [4.805, 0.348, 20.231], [4.826, 3.878, 20.23], [4.943, 3.842, 22.424], [8.783, 9.088, 21.941], [8.885, 1.403, 15.514], [9.893, 2.236, 18.152], [0.809, 2.094, 22.136], [4.944, 7.34, 22.425], [5.374, 6.754, 16.072], [3.527, 5.449, 19.822], [4.369, 7.285, 20.238], [1.815, 2.009, 18.465], [7.341, 9.418, 17.245], [6.766, 2.126, 14.794], [3.638, 5.283, 15.171], [0.907, 6.44, 14.286], [1.799, 5.881, 18.95], [9.144, 9.856, 16.235], [2.299, 3.8, 20.137], [6.862, 5.624, 18.289], [0.196, 3.874, 14.23], [2.096, 3.992, 15.042], [9.812, 9.127, 18.303], [3.693, 0.33, 14.785], [6.496, 8.865, 12.665], [10.087, 8.798, 14.767], [7.314, 5.319, 12.59], [3.997, 7.339, 14.454], [2.322, 0.299, 20.185], [6.289, 7.623, 17.823], [5.781, 3.922, 16.271], [0.618, 0.24, 16.732]]}, "structure_after_r2SCAN": {"cell_angstrom": [10.5, 10.5, 29.0], "elements": "Si Si O O Si O O Si O Si Si Si O O O O Si Si O O O O Si O O O O O Si O Si O O O O O Si O Si O Si O O O O O O O O O Si O Si Si Si Si O Si O O O O O Si Si O O O O O O Si O Hf O Hf O O O O O O O O O Hf O Hf Hf O O O O O O Hf Hf O Hf Hf O O O O O O Hf Hf O Hf Hf Hf O O Hf O Hf O O Hf O Hf O O Hf Hf O Hf O O O O O O Hf O O O O Hf O Hf O O O Ho O O O In O O O In O Ho In O In In O In O O", "tags": "01100001000110100010110101011010010101101011100000010111000111101101010122212111112121121221121211112112222111212221222222221211222111221122111111111111111111111111", "positions_angstrom": [[4.136, 7.156, 6.24], [7.724, 0.544, 11.422], [8.242, 4.711, 10.866], [8.192, 3.64, 8.559], [0.783, 10.255, 5.892], [3.46, 0.611, 8.925], [5.888, 6.121, 8.459], [4.069, 6.402, 11.501], [10.328, 5.417, 7.837], [1.398, 2.364, 6.386], [1.23, 7.497, 5.812], [5.024, 5.162, 16.223], [8.621, 9.789, 10.825], [1.045, 3.868, 5.962], [2.604, 2.836, 9.965], [9.166, 0.664, 8.758], [3.33, 0.616, 7.317], [4.938, 7.411, 8.856], [5.154, 6.474, 12.715], [4.761, 0.127, 6.778], [0.963, 7.388, 16.5], [8.959, 5.845, 13.842], [5.347, 4.935, 7.437], [3.394, 0.754, 11.459], [4.253, 4.158, 8.346], [7.711, 0.284, 13.034], [7.31, 9.97, 6.994], [1.314, 6.495, 9.796], [9.123, 8.214, 10.834], [4.71, 5.647, 6.121], [8.567, 3.369, 10.123], [0.608, 2.029, 7.767], [0.932, 1.259, 5.257], [1.052, 0.7, 10.03], [3.703, 7.352, 7.799], [3.942, 4.943, 10.858], [5.804, 9.42, 7.062], [5.065, 2.62, 10.633], [10.44, 5.346, 13.58], [8.168, 1.87, 6.612], [10.467, 1.562, 9.168], [9.794, 10.191, 6.489], [7.907, 2.015, 10.842], [6.072, 0.208, 11.146], [2.608, 6.921, 12.015], [0.265, 6.257, 5.368], [1.03, 7.616, 7.441], [5.348, 8.243, 5.994], [2.071, 10.156, 6.911], [5.714, 8.797, 8.566], [7.937, 3.423, 6.985], [10.115, 2.857, 10.05], [8.584, 0.428, 7.236], [2.579, 1.209, 10.132], [4.007, 3.652, 9.895], [1.088, 6.712, 11.39], [6.418, 3.913, 6.808], [10.377, 4.962, 6.275], [2.784, 7.264, 5.384], [4.559, 7.473, 10.4], [10.56, 7.978, 11.606], [7.823, 7.554, 11.668], [6.823, 3.629, 13.426], [0.256, 6.779, 8.606], [4.93, 1.334, 11.665], [2.253, 1.907, 14.983], [2.973, 2.084, 6.688], [9.479, 7.59, 9.331], [0.846, 8.879, 5.041], [0.411, 5.391, 11.997], [8.918, 4.305, 6.03], [1.021, 7.877, 14.982], [3.791, 0.303, 23.773], [10.411, 7.3, 22.31], [6.277, 2.051, 22.01], [8.575, 5.636, 19.661], [6.275, 5.55, 22.017], [5.055, 9.092, 13.868], [7.423, 2.1, 17.869], [7.682, 3.764, 19.805], [2.087, 8.758, 18.742], [4.871, 2.058, 18.204], [1.026, 9.049, 22.017], [1.132, 3.874, 16.65], [1.024, 5.551, 22.023], [6.132, 0.427, 17.94], [9.98, 5.53, 18.294], [2.498, 2.051, 23.402], [6.228, 3.68, 18.324], [9.04, 3.799, 23.778], [9.001, 2.056, 21.814], [7.647, 0.259, 19.535], [10.183, 0.359, 20.152], [3.754, 2.058, 21.818], [5.033, 1.482, 13.266], [10.411, 3.8, 22.307], [3.554, 2.008, 19.712], [7.59, 7.558, 19.56], [0.687, 7.268, 18.387], [8.776, 2.061, 19.559], [6.276, 9.05, 22.014], [4.481, 5.059, 17.775], [10.165, 3.705, 20.193], [3.752, 9.048, 21.821], [3.789, 3.8, 23.776], [8.998, 5.55, 21.821], [2.497, 5.549, 23.406], [3.831, 9.142, 19.71], [5.53, 0.74, 15.969], [8.763, 9.13, 19.767], [2.497, 9.049, 23.405], [1.072, 0.161, 18.657], [9.04, 0.303, 23.768], [9.038, 7.3, 23.78], [7.746, 9.049, 23.402], [10.104, 7.351, 20.201], [10.414, 0.301, 22.301], [6.599, 3.799, 23.828], [3.748, 5.55, 21.82], [7.748, 2.051, 23.398], [3.788, 7.3, 23.775], [5.164, 0.301, 22.303], [6.601, 0.302, 23.828], [1.348, 3.799, 23.834], [0.983, 3.897, 18.663], [7.746, 5.549, 23.405], [2.51, 8.582, 14.725], [0.35, 2.038, 16.037], [1.351, 0.301, 23.828], [1.348, 7.302, 23.837], [6.598, 7.301, 23.83], [5.046, 9.114, 18.07], [5.018, 0.305, 20.103], [5.04, 3.846, 20.111], [5.16, 3.8, 22.302], [9.0, 9.046, 21.82], [9.06, 1.375, 15.414], [10.106, 2.175, 18.039], [1.026, 2.052, 22.014], [5.161, 7.298, 22.304], [5.572, 6.702, 15.961], [3.739, 5.415, 19.706], [4.588, 7.247, 20.115], [2.033, 1.975, 18.337], [7.513, 9.38, 17.078], [6.942, 2.058, 14.696], [3.812, 5.23, 15.092], [1.056, 6.419, 14.196], [2.022, 5.852, 18.816], [9.329, 9.823, 16.124], [2.513, 3.769, 20.01], [7.084, 5.583, 18.175], [0.343, 3.862, 14.112], [2.244, 3.978, 14.91], [10.01, 9.104, 18.177], [3.838, 0.334, 14.733], [6.625, 8.916, 12.681], [10.242, 8.782, 14.629], [7.418, 5.319, 12.609], [4.135, 7.32, 14.432], [2.535, 0.266, 20.056], [6.492, 7.583, 17.699], [5.993, 3.881, 16.161], [0.834, 0.198, 16.6]]}, "notes_on_the_results": {"known_limit": "Where our DFT code holds a lanthanide's 4f shell in the core, it uses pslibrary's PAW files with an added f projector. That projector was set by agreement with VASP, so a repeat in VASP isn't wholly independent. "}, "run_times": ["melt and quench of 2 cells with the learned potential PET-MAD, 64 runs (164 atoms): 1,989 to 6,169 s each on 4 vCPUs (AMD EPYC, Intel Xeon).", "r²SCAN relaxation in our DFT code, 128 runs (164 atoms): 141 to 1,187 s each on 16 vCPUs (AMD EPYC, Intel Xeon).", "HSE06 single point in our DFT code, 4 runs (164 atoms): 423 to 1,317 s each on 16 vCPUs (AMD EPYC, Intel Xeon)."]}